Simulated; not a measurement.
{"formula": "Ca2GaGeP", "space_group": "P2_1/m", "property": "surface energy and work function", "of": {"face": "(0 0 1)", "termination": "Ca, with Ge at 0.79 Å beneath it as cut"}, "method": {"name": "r²SCAN+rVV10 on a slab", "program": "dft", "known_error": "In our r²SCAN tests, work functions were 0.2 eV too low on average and up to 0.7 (37 faces of 16 crystals), and five elements' mean surface energies within 21% of measurement; compounds' are untested."}, "notes": ["The surface stress is rough: in our test on one face of a metal, it went from 0.8 to 1.9 N/m with the mesh and the thickness.", "The cut breaks 13.6 Ca–Ge (3.22 Å) bonds per nm², for the two new faces together.", "The slab is bare and stoichiometric. A learned potential (PET-OMat) chose its cut and starting positions, from which r²SCAN+rVV10 relaxed it. A reconstruction may have been missed, and no other thickness was tried."], "caution": "Some of these results are doubtful; see the notes after them.", "values": {"surface_energy_J_per_m2": 0.78, "work_function_eV": null, "tensile_surface_stress_averaged_over_directions_N_per_m": -0.9, "outer_atoms_move_out_from_slab_middle_A": {"Ca": -0.24}}, "structure": {"cell": {"a": 7.187, "b": 4.098, "c": 8.721, "beta": 106.81}, "sites": [["Ca", "2e", 0.1724, 0.25, 0.3989], ["Ca", "2e", 0.229, 0.25, 0.969], ["Ga", "2e", 0.4988, 0.25, 0.7282], ["Ge", "2e", 0.6996, 0.25, 0.3042], ["P", "2e", 0.8285, 0.25, 0.8225]], "relaxed_in": "r²SCAN+rVV10", "starting_structure": "a calculated one from the Alexandria database", "slab": {"atoms": 20, "thickness_A": 16.7, "surface_cell": {"a": 4.1, "b": 7.19, "gamma": 90.0}}}, "ground_state": {"method": "r²SCAN+rVV10", "program": "dft", "energy_above_hull_meV_per_atom": 70, "magnetic_order": "none"}, "notes_on_the_results": {"notes": ["The crystal has next to no gap, but the slab has one of 0.33 eV, and its Fermi level is taken at the middle of that. So its levels are unreliable, and aren't given as values.", "The remaining notes are on the crystal's structure and ground state.", "In r²SCAN+rVV10, a gap as narrow as this crystal's is often half the real one, or less."]}, "run_times": {"this_property": ["The learned potential PET-OMat, first guess at the structure, which DFT may not use (10 atoms): 11 s on 4 vCPUs (AMD EPYC).", "The learned potential PET-OMat, screening and relaxations of candidate slabs, 3 runs (at most 128 atoms): from 30 s (1 face) to 2.8 min (15 faces) on 16 vCPUs, summing to 4.1 min.", "r²SCAN+rVV10 relaxation in a fixed cell, 3 runs (20 atoms, cell with vacuum, 5 steps): from 22 s (36 k-points) to 42 s (45 k-points) on 16 vCPUs, summing to 93 s.", "r²SCAN+rVV10 single point, 6 runs: from 16 s (20 atoms, 98 k-points, cell with vacuum) to 37 s (10 atoms, 980 k-points) on 16 vCPUs, summing to 2.2 min.", "r²SCAN+rVV10 single point with band energies, 3 runs (20 atoms, cell with vacuum): from 29 s (84 k-points, bands at 21 k-points) to 40 s (112 k-points, bands at 26 k-points) on 16 vCPUs (AMD EPYC), summing to 1.7 min.", "Together these used 2.5 vCPU-hours.", "These runs were for 3 cuts of its faces together."]}}